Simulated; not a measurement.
{"formula": "Cs4PbBr6", "space_group": "R-3c", "property": "the phonon spectrum, its stability, and the vibrational entropy and zero-point energy", "method": {"name": "harmonic phonons, starting from the crystal as relaxed in r²SCAN+rVV10", "program": "dft", "settings": {"functional": "r2SCAN"}, "run_in": "r²SCAN+rVV10", "as_run": ["Harmonic phonons with r²SCAN+rVV10, by frozen waves at 4 distinct wavevectors, interpolated by phonopy from a superlattice that is at least 19 Å across. The LO–TO splitting is from Born charges and ε∞ found by perturbation theory with r²SCAN."], "by_quantity": ["standard entropy: r²SCAN+rVV10, harmonic, at 298 K", "heat capacity: r²SCAN+rVV10, harmonic, at constant volume, at 298 K", "highest phonon at Γ without LO–TO splitting: r²SCAN+rVV10, harmonic"], "in_general": "Force constants come from frozen waves, after relaxing the crystal again if the functional is another, and the LO–TO splitting from Born charges. Anharmonicity is left out, so a structure that heat keeps stable can have imaginary modes. Soft modes depend strongly on the cell, and therefore on the functional. Nine in ten simple crystals' entropies lie within 6% of measured ones (76 tests; CRC Handbook; Robie and Hemingway, 1995). The DFT code gives the forces and Born charges. Our own scripts find the force constants and frequencies at the calculated wavevectors. phonopy interpolates between them, and the scripts sum over its modes."}, "notes": ["Harmonic phonons with r²SCAN+rVV10, by frozen waves at 4 distinct wavevectors, interpolated by phonopy from a superlattice that is at least 19 Å across. The LO–TO splitting is from Born charges and ε∞ found by perturbation theory with r²SCAN.", "Dispersion: every mode's frequency in cm⁻¹ along three lines from Γ, in the reciprocal axes of the conventional cell, up to the wave that doubles the primitive cell. A point with * is interpolated. At ζ = 0 the modes have the field of a long wave along that line."], "structure": {"cell": {"a": 13.597, "c": 17.244}, "sites": [["Cs", "6a", 0, 0, 0.25], ["Cs", "18e", 0.3769, 0, 0.25], ["Pb", "6b", 0, 0, 0], ["Br", "36f", 0.0297, 0.1948, 0.398]], "relaxed_in": "r²SCAN+rVV10", "starting_structure": "a measured one from the Crystallography Open Database"}, "values": {"has_no_imaginary_phonon_by_r²SCAN+rVV10": true, "lowest_optical_phonon_at_Γ_(negative_if_imaginary)_by_r²SCAN+rVV10_in_cm⁻¹": 20, "highest_phonon_at_Γ_without_the_LO_shift_by_r²SCAN+rVV10_in_cm⁻¹": 126, "lowest_phonon_among_the_waves_that_double_the_cell_(negative_if_imaginary)_by_r²SCAN+rVV10_in_cm⁻¹": 19, "most_imaginary_phonon_(negative_or_0_if_there_is_none)_by_r²SCAN+rVV10_in_cm⁻¹": 0, "top_of_the_phonon_spectrum_by_r²SCAN+rVV10_in_cm⁻¹": 131, "mean_phonon_frequency_by_r²SCAN+rVV10_in_cm⁻¹": 68, "ratio_of_the_lowest_phonon_gap's_upper_edge_to_its_lower_(1_if_there_is_no_gap)_by_r²SCAN+rVV10": 1, "zero-point_energy_by_r²SCAN+rVV10_in_meV_per_atom": 12.6, "vibrational_entropy_at_298_K_by_r²SCAN+rVV10_in_J/(K·mol_of_atoms)": 55.4, "harmonic_heat_capacity_at_298_K_by_r²SCAN+rVV10_in_J/(K·mol_of_atoms)": 24.7}, "notes_on_the_results": {"notes": ["Stability: no mode is imaginary at the wavevectors that were calculated, and the interpolation finds none between them, though it can miss a weak instability to a uniform strain.", "At Γ the optical modes are at 20 (×2), 36 (×2), 37, 37 (×2), 39, 41, 42 (×2), 42, 45 (×2), 47, 48, 50 (×2), 51, 51 (×2), 57, 58 (×2), 58, 60 (×2), 64, 67 (×2), 67 (×2), 68, 70, 74 (×2), 75 (×2), 75, 76 (×2), 79 (×2), 86 (×2), 88 (×2), 89, 89, 89, 92 (×2), 99, 100, 101, 105 (×2), 108 (×2), 111 (×2), 123 and 126 cm⁻¹. That is without the field of a longitudinal wave, with which the highest is 131 cm⁻¹. No mode elsewhere is higher.", "On the zone's boundary, where a wave doubles the cell, the lowest mode at each point is 19 cm⁻¹ at q = (1/2, 0, 1/2), 21 cm⁻¹ at q = (0, 1/2, 1) and 25 cm⁻¹ at q = (0, 0, 3/2). The softest has 53% of its kinetic energy on Cs, 35% on Br and 13% on Pb. Cs moves furthest. Here q is in the reciprocal axes of the conventional cell.", "The spectrum has no gap wider than 6 cm⁻¹.", "The mean frequency is 68 cm⁻¹. By element it is 54 for Cs, 67 for Pb and 77 for Br. At 298 K the root-mean-square displacement along one axis, averaged over all directions, is 0.182 Å for Cs, 0.144 Å for Pb and 0.175 Å for Br.", "The zero-point energy is 12.6 meV per atom, and the vibrational free energy, with it, is −93 meV per atom at 298 K, −297 at 600 K and −628 at 1000 K. At 298 K the entropy is 55.4 and the heat capacity at constant volume 24.7 J/(K·mol of atoms), which is 99% of 3R. These leave out anharmonicity and thermal expansion.", "Along (ζ, 0, 0), ζ = 0: 0 (×3), 20 (×2), 36, 36, 37, 37, 38, 39, 41, 42, 42, 42, 45 (×2), 47, 48, 50 (×2), 51, 51, 52, 57, 58, 58, 59, 60 (×2), 64, 67 (×2), 67 (×2), 68, 70, 74, 75 (×2), 75, 76, 76, 79 (×3), 86 (×2), 88 (×2), 89, 89, 89, 92, 99, 100, 101, 104, 105 (×2), 108, 111 (×2), 123, 126, 129; ζ = 3/4*: 23, 23, 24, 27, 28, 31, 31, 35, 38 (×2), 40, 40, 41, 42, 43, 46, 46, 46, 46, 47, 49, 51, 51, 53, 54, 56, 57, 59, 59, 61, 63, 64, 66, 67, 69, 70, 71, 72, 72, 73, 73, 75, 78, 79, 82, 82, 83, 84, 85, 86, 87, 90, 91, 95, 96, 100, 102, 103, 107, 108, 112, 113, 120, 123, 125, 125; ζ = 3/2: 21, 22, 23, 27, 30, 31, 34, 35, 35, 39, 39, 42, 42, 43, 44, 45, 45, 46, 47 (×2), 49, 50, 52, 54, 55, 55, 57, 59, 60, 60, 61, 62, 64, 67, 68, 70, 71, 72, 73, 73, 74, 75, 77, 80, 82, 83, 83, 84, 85, 86, 87, 90, 91, 95, 97, 99, 102, 102, 106, 109, 111, 111, 121, 124, 125, 125.", "Along (ζ, ζ, 0), ζ = 0: as above; ζ = 1/3*: 18, 20, 22, 27, 28, 29, 32, 36, 37, 39, 39, 40, 41, 43, 44, 45 (×2), 46, 46, 48, 49, 51, 52, 53, 54, 57, 58, 59, 60, 61, 61, 64, 64, 67, 67, 70, 72 (×2), 72, 73, 75, 76, 77, 80, 81, 83, 84, 85, 86, 86, 87, 90, 91, 96, 98, 98, 101, 102, 105, 108, 109, 112, 118, 124, 125, 126; ζ = 1/2: 21, 22, 23, 27, 30, 31, 34, 35, 35, 39, 39, 42, 42, 43, 44, 45, 45, 46, 47 (×2), 49, 50, 52, 54, 55, 55, 57, 59, 60, 60, 61, 62, 64, 67, 68, 70, 71, 72, 73, 73, 74, 75, 77, 80, 82, 83, 83, 84, 85, 86, 87, 90, 91, 95, 97, 99, 102, 102, 106, 109, 111, 111, 121, 124, 125, 125.", "Along (0, 0, ζ), ζ = 0: 0 (×3), 20 (×2), 36 (×2), 37, 37 (×2), 39, 41, 42 (×2), 42, 45 (×2), 47, 48, 50 (×2), 51 (×2), 53, 57, 58 (×2), 58, 60 (×2), 64, 67 (×2), 67 (×2), 68, 70, 74 (×2), 75 (×2), 75, 76 (×2), 79 (×2), 86 (×2), 88 (×2), 89, 89, 92 (×2), 99, 100, 101, 105 (×2), 108 (×2), 111 (×2), 123, 126, 131; ζ = 3/4*: 19 (×2), 25 (×2), 31, 32, 32 (×2), 39, 40 (×2), 41, 42 (×2), 43, 45 (×2), 48, 48 (×2), 49 (×2), 52, 55 (×2), 55, 57 (×2), 57, 58, 66, 68 (×2), 68 (×2), 69 (×2), 71 (×2), 71, 73 (×2), 80 (×2), 83 (×2), 84 (×2), 85, 85 (×2), 90, 92, 93 (×2), 101, 104 (×2), 107, 108 (×2), 117 (×2), 124, 125, 127; ζ = 3/2: 25 (×4), 33 (×4), 35 (×2), 36 (×2), 43 (×4), 45 (×2), 48 (×4), 56 (×2), 57 (×4), 61 (×2), 67 (×4), 67 (×2), 73 (×2), 73 (×4), 78 (×4), 84 (×2), 86 (×4), 95 (×2), 100 (×4), 115 (×2), 115 (×4), 125 (×2)."]}, "run_times": {"this_calculation": ["r²SCAN+rVV10 single point (22 atoms, 16 k-points): 33 s on 4 vCPUs (Intel Xeon).", "r²SCAN+rVV10 single point, 56 runs: from 7 s (22 atoms, 16 k-points) to 44 s (44 atoms, 2×2×2 k-mesh) on 16 vCPUs, summing to 20 min.", "r²SCAN DFPT permittivity and Born charges with their ground state (22 atoms, 3×3×3 k-mesh, 3×3×3 k-mesh for the density and further k-points of its own for the field's response): 25 s on 16 vCPUs (AMD EPYC).", "phonopy, phonon spectrum and thermal properties from given force constants (22 atoms): 4 s on 4 vCPUs (AMD EPYC).", "phonopy, phonon dispersion from given force constants (22 atoms): 2 s on 4 vCPUs (AMD EPYC).", "Together these used 5.6 vCPU-hours."]}}